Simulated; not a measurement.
{"property": "binding of a point defect to a dislocation", "host": "SiC", "host_structure": "zinc-blende", "dislocation": "30° Shockley partial", "burgers_vector": "1/6⟨112⟩, 1.78 Å long", "line": "⟨110⟩", "glide_plane": "{111}", "core": "C core", "form": "glide set, with its core atoms paired along the line", "defect": "Ta in place of Si", "series": ["Substitutes for Si, and its vacancy, at the 30° Shockley partial (C core) in 3C-SiC, by defect", "Ta in place of Si at the dislocations of 3C-SiC, by dislocation"], "definition": "The defect's energy in the perfect crystal less that at its best place found at the core, each over the same cell without it, so that a positive value means attraction. The defect is defined by the atoms added and removed, and may take any shape. The main value has the Fermi level at the middle of each method's own gap, and on each side the charge that HSE06 makes stable there, among those found. The cores' own bands keep their filling.", "cell": "A periodic cell of 576 atoms, 12.3 Å long along the line, has two straight dislocations of opposite sign, joined by a ribbon of intrinsic stacking fault. Each lies 15 Å from the nearest other, and the cell was strained to cancel its mean stress, except along the line. The two cores are chemically unlike. One dislocation takes the defect.", "method": "Plane-wave PAW DFT in our DFT code, at 0 K, with no vibrations or spin–orbit coupling. Every run has a cutoff of 330 eV (the middle of its fade, and below the program's default for many elements) and Gaussian smearing of 0.01 eV. r²SCAN relaxed the structures, at its own lattice. The values in HSE06 and a dielectric-dependent r²SCAN hybrid (15.3% exact exchange, which is 1/ε∞ in r²SCAN) are single points on those. Each supercell's energy follows our DFT code's search for lower electronic states, magnetic ones included. The reference is a perfect supercell of 576 atoms with the same length along the line. Forces are under 0.02 eV/Å, at the k-point (¼, ¼, ¼). Charged cells have Kumagai and Oba's correction, with r²SCAN's static permittivity (a mean of 9.8), and the two cells are aligned by the potential at the atoms farthest from the cores. A charge counts only where our own test finds its carriers bound to the defect, and not spread through the cell or along a core. A carrier that only a hybrid's own relaxation would trap is missed.", "search": "At the core the learned potential PET-MAD made 67 relaxations, from unlike sites and from random leaps. At each charge of the main search another learned potential relaxed 47 starts. DFT relaxed 15 structures: the lowest of those and some sites picked for their strain or bonding, and at other charges its own lowest. The perfect crystal was searched likewise, with 3 in DFT.", "known_errors": "This kind of calculation missed its small check against measurements. In Si, r²SCAN binds neutral O 44% and neutral B 90% more strongly than measured, and neutral Au 53% more weakly, though measurements average over sites. A weaker check of sites, mostly against images of nitride alloys, passed with 9 of 10: in eight cases in GaN, AlN and diamond (four from one experiment) r²SCAN puts the solute on the observed side of the core, as its size alone would, and in GaN it picks the dislocation that gathers more Al, but not the one that gathers more Mg. Binding energies in other hosts, and the charge levels, are unchecked. In 15 repeats, a cell with 1.8 times the atoms changed r²SCAN's binding by 0.025 eV (3%) on average, and by up to 0.08 eV (20%) for a charged dopant in GaAs. In 5, a longer line changed it by 0.016 eV (1%) on average. In 29 random cases, two searches from different seeds, one twice as wide and neither with exchanges of atoms, gave main values within 0.05 eV in 25. For a vacancy and an interstitial in SiC they differed by 0.6 and 0.7 eV (19 and 66%). In 6 cases the energy at some charge differed by over 0.1 eV, so the other charges and the levels are less sure. On 67 bindings in 14 semiconductors, r²SCAN in VASP differed by 0.024 eV (2%) on average, and at most by 0.18 eV (43%), for Cu in InP. That leaves out five in which VASP ended in another spin state, and those in which it gave no value. In 58 tests of r²SCAN, PBEsol and RPBE on small cells, these settings gave forces within 0.5% of those at 600 eV with the default cores.", "charge": {"at_the_core": 1, "in_the_perfect_crystal": 1}, "binding_energy_eV": {"r²SCAN": 0.93, "HSE06": 0.95, "dielectric-dependent r²SCAN hybrid": 0.96}, "agreement": "All find attraction. They span 0.03 eV, or 3% of their mean size.", "by_charge": {"+1": {"r²SCAN at the core": "4 C at 1.98–2.10 Å, 0.0 μB", "r²SCAN in the perfect crystal": "4 C at 2.02 Å, 0.0 μB", "binding_eV": {"r²SCAN": 0.93, "HSE06": 0.95}}, "0": {"r²SCAN at the core": "4 C at 1.90–2.10 Å, 1.0 μB", "r²SCAN in the perfect crystal": "leaves electrons in a band"}, "−1": {"r²SCAN at the core": "4 C at 1.91–2.22 Å, 0.0 μB", "r²SCAN in the perfect crystal": "leaves electrons in a band"}}, "charge_levels": {"about": "Transitions between the charges that count, in eV above the perfect crystal's valence edge, so with no shallow, hydrogen-like ones. HSE06 has only the charges that r²SCAN makes stable in or near its gap, at the core or in the crystal. The core's are given only within the window in which the clean core stays neutral, as judged by the clean array's bands and by opening a bond to trap two carriers.", "r²SCAN": {"crystal's_gap": 1.72, "in_the_perfect_crystal": "none found", "window": [0.49, 1.72], "at_the_core": {"+1/0": 1.1, "0/−1": 1.44}, "binding_eV_with_the_Fermi_level_at_the_window's_ends": [0.93, 1.83]}, "HSE06": {"crystal's_gap": 2.23, "in_the_perfect_crystal": "none found", "window": [0.53, 2.23], "at_the_core": {"+1/0": 1.76, "0/−1": 1.76}, "binding_eV_with_the_Fermi_level_at_the_window's_ends": [0.95, 1.89]}}, "structures_in_r²SCAN": {"about": "Of the main states. Atoms are given in Å from the guest, with z along the line, and at the core y normal to {111}. The crystal's nearest neighbours are 1.89 Å apart. A Löwdin charge depends on its basis, and suits only a comparison of the two places.", "clean_core": {"period_ang": 6.16, "in_6.16_ang_of_line": {"rings_of_3_4_5_or_7_atoms": {"5": 3}, "atoms_without_their_four_usual_neighbours": {"C bonded to 1 C and 3 Si": 2}}, "shortest_and_longest_bonds_ang": {"Si–C": [1.81, 1.98], "C–C": [1.74, 1.74]}, "least_and_greatest_bond_angle_deg": [89, 128]}, "at_the_core": {"ang_from_the_core's_middle": 2.7, "side": "away from the extra half-plane (stretched)", "clean_site's_Voronoi_volume_percent_over_the_crystal's": 4.5, "clean_site's_neighbours": {"C": 4}, "electron's_potential_energy_at_the_clean_site_over_the_far_atoms'_eV": -0.24, "nearest_atoms": "4 C at 1.98–2.10 Å", "ang_off_its_site": 0.12, "host_atoms_that_moved_over_0.3_bonds": 0, "Lowdin_charge_e": 1.27, "moment_added_to_the_cell_muB": 0.0, "charge_correction_eV": 0.11, "atoms": ["Ta 0.00 0.00 0.00", "C 1.05 -0.58 -1.58", "C 0.08 2.04 -0.14", "C -1.94 -0.59 -0.42", "C 1.16 -0.64 1.63", "Si -2.73 0.10 1.17", "Si 1.21 -2.49 -1.11", "Si 0.10 0.02 3.02", "Si -0.84 2.62 1.40", "C -0.40 -3.18 -0.26", "Si 0.05 0.06 -3.22", "Si 2.86 0.10 -1.48", "C -1.73 -0.57 2.67", "Si 1.91 2.63 -0.04", "Si -0.85 2.63 -1.74", "Si -2.06 -2.47 -0.61", "Si 2.89 0.09 1.62", "Si 1.30 -2.50 1.82", "Si -2.73 0.10 -1.97"]}, "in_the_perfect_crystal": {"nearest_atoms": "4 C at 2.02 Å", "ang_off_its_site": 0.0, "host_atoms_that_moved_over_0.3_bonds": 0, "Lowdin_charge_e": 1.25, "moment_added_to_the_cell_muB": 0.0, "charge_correction_eV": 0.11, "atoms": ["Ta 0.00 0.00 0.00", "C 0.95 -0.67 -1.64", "C 0.95 -0.67 1.64", "C 0.00 2.02 0.00", "C -1.90 -0.67 0.00", "Si -0.01 0.01 -3.13", "Si -0.01 0.01 3.13", "Si -2.71 0.01 -1.57", "Si -0.91 2.55 -1.57", "Si -2.71 0.01 1.57", "Si -0.91 2.55 1.57", "Si -1.80 -2.56 0.00", "Si 1.82 2.55 0.00", "Si 0.90 -2.57 -1.56", "Si 0.90 -2.57 1.56", "Si 2.72 0.00 1.56", "Si 2.72 0.00 -1.56"]}}, "run_times": ["r²SCAN relaxation of the host alone in the dipole's cell, with a search for lower electronic states, in our DFT code (576 atoms): 290 s on 16 vCPUs (AMD EPYC).", "a search of a defect's sites and shapes, with the learned potential PET-MAD, 2 runs (576 atoms): 248 to 368 s each on 16 vCPUs (AMD EPYC).", "r²SCAN relaxation of the defect in the dipole's cell, with a search for lower electronic states, in our DFT code, 15 runs (576 atoms): 26 to 38 s each on one H100.", "relaxations with a learned potential, and not DFT, 6 runs (576 atoms): 5 to 11 s each on one shared H100.", "r²SCAN relaxation of the host after the guest has left, in the dipole's cell, with a search for lower electronic states, in our DFT code, 2 runs (576 atoms): 21 s each on one H100.", "HSE06 single point of the defect in the dipole's cell, with a search for lower electronic states, in our DFT code, 3 runs (576 atoms): 33 to 53 s each on one H100.", "HSE06 single point of the host alone in the dipole's cell, with a search for lower electronic states, in our DFT code (576 atoms): 27 s on one H200.", "r²SCAN relaxation of carriers that the clean core traps, in the dipole's cell, with a search for lower electronic states, in our DFT code, 2 runs (576 atoms): 24 to 25 s each on one H100.", "HSE06 single point of carriers that the clean core traps, in the dipole's cell, with a search for lower electronic states, in our DFT code (576 atoms): 36 s on one H100.", "dielectric-dependent r²SCAN hybrid single point of the defect in the dipole's cell, with a search for lower electronic states, in our DFT code (576 atoms): 71 s on one H100.", "dielectric-dependent r²SCAN hybrid single point of the host alone in the dipole's cell, with a search for lower electronic states, in our DFT code (576 atoms): 38 s on one H200.", "r²SCAN relaxation of the host alone in the perfect supercell, with a search for lower electronic states, in our DFT code (576 atoms): 245 s on 16 vCPUs (AMD EPYC).", "r²SCAN relaxation of the defect in the perfect supercell, with a search for lower electronic states, in our DFT code, 3 runs (576 atoms): 22 to 30 s each on one H100.", "HSE06 single point of the defect in the perfect supercell, with a search for lower electronic states, in our DFT code (576 atoms): 34 s on one H100.", "HSE06 single point of the host alone in the perfect supercell, with a search for lower electronic states, in our DFT code (576 atoms): 29 s on one H200.", "dielectric-dependent r²SCAN hybrid single point of the defect in the perfect supercell, with a search for lower electronic states, in our DFT code (576 atoms): 43 s on one H100.", "dielectric-dependent r²SCAN hybrid single point of the host alone in the perfect supercell, with a search for lower electronic states, in our DFT code (576 atoms): 36 s on one H200."]}